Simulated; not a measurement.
{"formula": "Y2NiPt4Al3", "space_group": "P-4m2", "property": "relaxed structure and formation energy", "method": {"name": "r²SCAN", "program": "our DFT code", "known_error": "On alloys and other crystals with few anions or none in our tests, it missed measured formation enthalpies by 0.05 eV per atom and volumes by 1.5% on average. Its competing phases and elements may have used any of our builds. Put on one zero, their energies agreed within 0.13 meV per atom in nine of ten, but about one magnetic run in fifty ended in another state."}, "notes": ["A learned potential took the relaxation's first steps, and DFT finished it. No distortion of lower symmetry was looked for, except any that an order of spins or orbitals brings, so the crystal may be unstable against one.", "The values with spin–orbit coupling rest on a further run, with no atom moved. All the others leave it out. In our tests on six compounds, our DFT code and VASP differed by 0.01 eV per atom on average in the coupling's effect on the formation energy.", "The hull is built from a list of measured and predicted phases of these elements, in the same method. Most of those were relaxed by a learned potential and then loosely by DFT, which in a few left the potential's cell as it was.", "In our tests the cohesive energies of 22 transition metals missed by 0.4 eV per atom on average, and a compound carries its elements' errors in proportion.", "The states at the Fermi level are averaged over about 0.1 eV.", "A label such as Pt1 counts that element's sites, in the structure's order.", "The formation energy is relative to hcp Y (ferromagnetic in r²SCAN, unlike the real metal; the moments lower that metal by about 40 meV per Y atom), ferromagnetic fcc Ni, fcc Pt and fcc Al.", "Our list of phases has no other structure of this formula, so none was compared."], "values": {"formation_energy_eV_per_atom": -1.071, "energy_above_hull_meV_per_atom": 88, "cohesive_energy_eV_per_atom": 5.71, "band_gap_eV": 0.0, "states_at_fermi_level_per_eV_per_atom": 0.5, "unenhanced_sommerfeld_coefficient_mJ_per_K2_per_mol_of_atoms": 1.17, "density_g_per_cm3": 10.28, "volume_Å3_per_atom": 17.74, "magnetic_order": "none", "formation_energy_with_spin_orbit_eV_per_atom": -1.058, "band_gap_with_spin_orbit_eV": 0.0, "states_at_fermi_level_with_spin_orbit_per_eV_per_atom": 0.49, "dimensions_of_bonding": 3, "is_polar": false, "nearest_neighbours_Å": {"Pt–Al": 2.44, "Ni–Pt": 2.54, "Y–Pt": 3.06}, "neighbours": {"Y": "8 Pt (4 at 3.06 and 4 at 3.46 Å), 6 Al (4 at 3.18 and 2 at 3.29 Å) and 2 Ni at 3.29 Å", "Ni": "4 Pt at 2.54 Å, 4 Al at 2.86 Å and 4 Y at 3.29 Å [distorted cuboctahedron]", "Pt1 and Pt2": "4 Al at 2.48 Å, 4 Pt at 2.86 Å and 4 Y at 3.46 Å [distorted cuboctahedron]", "Pt3": "3 Al (1 at 2.44 and 2 at 2.54 Å), 2 Ni at 2.54 Å and 4 Y at 3.06 Å", "Al1": "4 Pt at 2.54 Å, 4 Ni at 2.86 Å and 4 Y at 3.29 Å [distorted cuboctahedron]", "Al2": "5 Pt (1 at 2.44 and 4 at 2.48 Å) and 4 Y at 3.18 Å"}, "lowest_mixture_of_other_formulas": [{"formula": "YPt3Al2", "space_group": "P6_3/mmc", "share_of_atoms": 0.6, "formation_energy_eV_per_atom": -1.257, "structure_is_from": "OQMD"}, {"formula": "NiAl", "space_group": "Pm-3m", "share_of_atoms": 0.2, "formation_energy_eV_per_atom": -0.676, "structure_is_from": "the Materials Project"}, {"formula": "YPt", "space_group": "Pnma", "share_of_atoms": 0.2, "formation_energy_eV_per_atom": -1.351, "structure_is_from": "the Materials Project"}], "energy_above_that_mixture_meV_per_atom": 88}, "structure": {"cell": {"a": 4.051, "c": 10.81}, "sites": [["Y", "2g", 0, 0.5, 0.2401], ["Ni", "1a", 0, 0, 0], ["Pt", "1c", 0.5, 0.5, 0.5], ["Pt", "1d", 0, 0, 0.5], ["Pt", "2g", 0, 0.5, 0.8587], ["Al", "1b", 0.5, 0.5, 0], ["Al", "2g", 0, 0.5, 0.6328]], "relaxed_in": "r²SCAN", "before_relaxation": {"source": "a calculated one from the Alexandria database", "space_group": "P-4m2", "cell": {"a": 4.075, "c": 10.904}, "sites": [["Y", "2g", 0, 0.5, 0.2388], ["Ni", "1a", 0, 0, 0], ["Pt", "1c", 0.5, 0.5, 0.5], ["Pt", "1d", 0, 0, 0.5], ["Pt", "2g", 0, 0.5, 0.8581], ["Al", "1b", 0.5, 0.5, 0], ["Al", "2g", 0, 0.5, 0.6331]]}}, "notes_on_the_results": {"notes": ["No lower state came from starting with parallel or opposed spins."]}, "run_times": {"relaxation_and_ground_state": ["The learned potential PET-OMat, first guess at the structure, which DFT may not use (10 atoms): 8 s on 4 vCPUs (AMD EPYC).", "Our DFT code, r²SCAN single point, 8 runs (10 atoms): from 14 s (196 k-points, light settings) to 30 s (196 k-points, spin-polarised, light settings) on 4 vCPUs (Intel Xeon), summing to 2.9 min.", "Our DFT code, r²SCAN single point, 3 runs (20 atoms, spin-polarised, light settings): from 13 s (98 k-points) to 18 s (100 k-points) on 16 vCPUs, summing to 48 s.", "Our DFT code, r²SCAN relaxation (10 atoms, 256 k-points, 5 steps): 16 s on 16 vCPUs (Intel Xeon).", "Our DFT code, r²SCAN single point with band energies (10 atoms, 256 k-points, bands at 126 k-points): 8 s on 16 vCPUs (AMD EPYC).", "Our DFT code, r²SCAN single point with density of states (10 atoms, 147 k-points, 1,176-point k-mesh for the density of states): 13 s on 4 vCPUs (Intel Xeon).", "Our DFT code, r²SCAN+SOC single point with density of states (10 atoms, 147 k-points, 1,176-point k-mesh for the density of states): 54 s on 16 vCPUs (Intel Xeon).", "Together these used 46 vCPU-minutes."]}}